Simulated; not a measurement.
{"material": "R-3m YOF(0001) on monolayer MoSe₂", "what": "A dielectric film's permittivity, and the inverse capacitance of its ideal interface, calculated in r²SCAN+rVV10", "check_against_measurements": "The interface capacitance from this method failed its check against measurements, so it is only an ideal, abrupt interface's and shouldn't be taken for a real device's. On six measured capacitors it did worse than guessing, being about 60 m²/F too low for two of amorphous Al₂O₃, for which sapphire stood in, and from 7 too low to 9 too high for the others. The permittivities were far better than guessing, but also missed the bars that were set beforehand: the static one through a few crystals with soft modes, and the electronic one narrowly.", "cell": {"method": "Both lattices are from r²SCAN+rVV10 in VASP, and the channel is strained to fit the film. This is the pair's smallest fit, whose faces needn't be those that would grow. The learned potential PET-MAD, with D3's dispersion, relaxed 32 placings and chose the endings and how the two lie, on a thicker channel that was then cut to one layer. r²SCAN+rVV10 in our DFT code then relaxed the stack to 0.01 eV/Å, within any symmetry that it nearly had, and with the channel's furthest plane of atoms held where that potential left it. The DFT runs have no spin. It wasn't searched for unstable modes, and nothing tests whether the two would react.", "film": {"bulk_lattice_lengths_A": [3.786, 3.786, 18.832], "atoms": 72, "thickness_between_outer_atoms_A": 23.7, "plane_at_the_interface_before_relaxing": "3 F"}, "channel": {"bulk_lattice_lengths_A": [3.31, 3.31, 13.126], "atoms": 12, "thickness_between_outer_atoms_A": 3.3, "plane_at_the_interface_before_relaxing": "4 Se", "strain_in_the_plane": "−0.9% and −0.9%"}, "shortest_distance_across": "3.03 Å, from the channel's Se to the film's F"}, "warnings": ["The film meets the channel with a bare cut of its crystal, whose atoms lack neighbours. A real, passivated face may lie further off, and each Å of vacuum adds 11.3 m²/F."], "definitions": "The permittivity is along the film's normal. For a film of thickness t, 1/C per area is t/(ε ε₀) plus this one interface's inverse capacitance, and a capacitor's other interface adds its own. t counts from where the film would begin if all its atoms had the density of its middle, and each Å by which that plane is moved into the film adds 11.29/ε m²/F. A negative value only means that the film acts thinner than t. The added oxide thickness is the same quantity in Å of SiO₂. The channel's quantum capacitance is left out, and is a further term in series, which can be far larger. Here t counts from 2.22 Å above the channel's highest atom. Our DFT code's own output counts t from the input's dielectric_boundary, midway between the two sides, so it prints another value.", "with_relaxed_ions": {"method": "r²SCAN+rVV10, on 6×6 k-points with 0.026 eV of Fermi–Dirac smearing. A charged sheet over the film draws in 3×10¹² electrons per cm², and the values come from a straight line through the potential's change in the film. The ions relax in its field, at 0 K, with the film free along its normal and in shear but clamped in its plane. In a first attempt the gate moved an atom by 0.48 Å, so the stack was relaxed more tightly beforehand. That moved atoms up to 0.60 Å from the structure below, and for these values t counts from 2.21 Å above the highest atom under the film.", "program": "Our DFT code (PAW, 500 eV)", "known_error": "The permittivity was a median of 4% from measurements at room temperature, on 39 crystals, but four of the five measured above 30 came out 18 to 110% too high. The inverse capacitance failed its check, and in trials on about 40 stacks a thicker film, a tighter relaxation or an electrode's finer k-mesh moved it by up to 0.8 m²/F, but for one that then fell into another structure.", "warnings": ["Some of these results are doubtful; see the notes after them."], "errors_from_the_lines_bend_and_any_leak_alone": {"permittivity": 0.8, "inverse_capacitance_m2_per_F": 1.0}, "static_permittivity": 11.3, "inverse_interface_capacitance_m2_per_F": 10.3, "added_oxide_thickness_A": 3.6, "notes_on_the_results": {"warnings": ["The gate stack's results may be inaccurate because the permittivity varies by 7.4% near the middle of the film. Use a thicker film of one material.", "The structure below isn't a minimum, as a tighter relaxation moved atoms by up to 0.60 Å. The frozen values are from before that and the relaxed ones from after, so they differ by more than the ions' response."]}}, "with_frozen_ions": {"method": "r²SCAN+rVV10, on 6×6 k-points with 0.026 eV of Fermi–Dirac smearing. A charged sheet over the film draws in 3×10¹² electrons per cm², and the values come from a straight line through the potential's change in the film. The ions are frozen.", "program": "Our DFT code (PAW, 500 eV)", "known_error": "The permittivity was 5% too high on average, against 36 measured crystals. This inverse capacitance wasn't compared with measurements. A k-mesh twice as fine moved it by up to 0.3 m²/F on ten electrodes. VASP repeated it within 0.5 on five of the six stacks that had a value in both codes.", "warnings": ["Some of these results are doubtful; see the notes after them."], "why_null": "The inverse capacitance's own estimated error is 1.7 m²/F.", "errors_from_the_lines_bend_and_any_leak_alone": {"permittivity": 0.1, "inverse_capacitance_m2_per_F": 2.0}, "electronic_permittivity": 3.11, "inverse_interface_capacitance_m2_per_F": null, "added_oxide_thickness_A": null, "notes_on_the_results": {"warnings": ["The gate stack's results may be inaccurate because the permittivity varies by 3.5% near the middle of the film. Use a thicker film of one material.", "The structure below isn't a minimum, as a tighter relaxation moved atoms by up to 0.60 Å. The frozen values are from before that and the relaxed ones from after, so they differ by more than the ions' response."]}}, "bulk_crystal": {"method": "The dielectric response of the film's bulk crystal in r²SCAN+rVV10, along the film's normal, at 0 K and in a fixed cell", "program": "our DFT code", "known_error": "Against measurements, the electronic value was 5% too high on average (41 crystals). The static one was a median of 5% off (43), but up to 60% too high where a mode is soft, and over three times too high in rutile.", "pressure_at_this_lattice_GPa": 0.0, "static_permittivity": 11.3, "electronic_permittivity": 3.11}, "structure": {"about": "As relaxed above. The first 72 atoms are the film's.", "cell_in_the_plane_A": [[0.0, 6.558], [-5.679, -3.279]], "symbols": "F Y O O Y F F Y O O Y F F Y O O Y F F Y O O Y F F Y O O Y F F Y O O Y F F Y O O Y F F Y O O Y F F Y O O Y F F Y O O Y F F Y O O Y F F Y O O Y F Se Mo Se Se Mo Se Se Mo Se Se Mo Se", "positions_A": "-3.75 2.20 35.98; -5.64 3.29 34.92; -1.86 1.11 34.36; -1.86 3.29 32.67; -1.86 1.11 32.11; -3.75 2.20 31.06; -1.86 1.11 29.70; -3.75 2.20 28.66; -3.75 0.01 28.10; -3.75 2.20 26.39; -5.64 3.29 25.83; -1.86 1.11 24.78; -1.86 3.29 23.43; -1.86 1.11 22.38; -3.75 2.20 21.83; -1.86 1.11 20.11; -3.75 2.20 19.55; -3.75 0.01 18.51; -3.75 2.20 17.15; 0.04 6.57 16.10; -1.85 1.11 15.54; -1.85 3.30 13.86; -1.85 1.11 13.29; -3.72 2.20 12.26; -5.64 -1.08 35.98; -1.86 3.29 34.92; -3.75 4.38 34.36; -3.75 0.01 32.67; -3.75 -2.17 32.11; -5.64 -1.08 31.06; -3.75 4.38 29.70; -5.64 -1.08 28.66; -5.64 3.29 28.10; 0.04 2.20 26.39; -1.86 3.29 25.83; -3.75 4.38 24.78; -3.75 0.01 23.43; -3.75 4.38 22.38; -5.64 -1.08 21.83; -3.75 4.39 20.11; -5.64 -1.08 19.55; -5.64 3.29 18.51; 0.04 2.20 17.15; -1.85 3.29 16.10; -3.75 -2.17 15.54; -3.75 0.01 13.85; -3.74 4.39 13.29; 0.02 2.20 12.24; -1.86 -1.08 35.98; -3.75 0.01 34.92; -5.64 1.11 34.36; -5.64 -3.27 32.67; 0.04 4.38 32.11; -1.86 5.48 31.06; 0.04 4.38 29.70; -1.86 5.48 28.66; -1.86 3.29 28.10; -1.86 5.48 26.39; -3.75 0.01 25.83; -5.64 1.11 24.78; 0.04 6.57 23.43; -5.64 1.11 22.38; -1.86 5.48 21.83; 0.04 4.39 20.11; -1.86 5.48 19.55; -1.85 3.29 18.51; -1.85 -1.08 17.15; -3.75 0.01 16.10; 0.04 4.39 15.54; 0.04 6.57 13.85; 0.04 4.38 13.29; -1.86 -1.08 12.23; -1.59 3.84 6.00; -0.64 2.20 7.67; -1.59 3.83 9.34; -1.59 0.57 6.00; -0.66 5.48 7.67; -1.60 0.57 9.34; -4.44 2.20 6.00; -3.49 0.56 7.67; -4.45 2.20 9.32; -4.44 -1.08 6.00; -3.49 3.84 7.67; -4.42 -1.08 9.33"}, "run_times": ["structure search with the learned potential PET-MAD and D3 (96 atoms): 133 s on 16 vCPUs (AMD EPYC).", "r²SCAN+rVV10 relaxation of the stack in our DFT code (84 atoms): 389 s on 16 vCPUs (AMD EPYC).", "r²SCAN+rVV10 gating of the stack with frozen ions in our DFT code (84 atoms): 539 s on 16 vCPUs (AMD EPYC).", "r²SCAN+rVV10 gating of the stack with relaxed ions in our DFT code, 2 runs (84 atoms): 1,778 to 2,049 s each on 32 vCPUs (AMD EPYC).", "r²SCAN+rVV10 dielectric response of the bulk crystal in our DFT code (6 atoms): 47 s on 16 vCPUs (AMD EPYC)."]}